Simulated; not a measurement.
{"formula": "Pu2AsON", "space_group": "P3m1", "property": "band gap", "method": {"name": "HSE06, without phonons or spin–orbit coupling", "program": "dft"}, "notes": ["HSE06 exaggerates a metal's splitting of the spins, and can make a half-metal of one that really has no such gap, or no moments.", "The calculation keeps the crystal's symmetry, so it could miss a gap that needs orbitals or charges to order, or atoms to pair.", "The remaining notes are on the crystal's structure and ground state.", "A partly filled 5f shell has several states in r²SCAN, and a calculation can end in one that is up to 0.1 eV per atom above the lowest, with another gap and another ranking of the magnetic orders. In our tests, r²SCAN's volumes for metals with moments on plutonium ran from 6% too small to 10% too large.", "The ground state's moments on plutonium are the spins alone, without the orbital moments that spin–orbit coupling brings. The real moments on plutonium, and their order, may be quite different, and in many such metals they vanish.", "DFT can miss strong correlation in the 5f bands of plutonium, so the real states at the Fermi level may be quite different.", "r²SCAN can give a metal moments that are too large, or that the real one lacks, and can choose the wrong order."], "caution": "Some of these results are doubtful; see the notes after them.", "structure": {"cell": {"a": 3.863, "c": 6.798}, "sites": [["Pu", "1a", 0, 0, 0], ["Pu", "1b", "1/3", "2/3", 0.4262], ["As", "1c", "2/3", "1/3", 0.7117], ["O", "1a", 0, 0, 0.3433], ["N", "1b", "1/3", "2/3", 0.0929]], "relaxed_in": "r²SCAN", "starting_structure": "a guess, made by putting other elements into another crystal's structure, and relaxing or resizing it with learned potentials"}, "values": {"band_gap_eV": 0.0, "gap_of_one_spin_eV": 1.63}, "ground_state": {"method": "r²SCAN", "program": "dft", "energy_above_hull_meV_per_atom": 0, "band_gap_eV": 0.0, "band_gap_with_spin_orbit_eV": 0.0, "magnetic_order": "ferromagnetic"}, "notes_on_the_results": {"notes": ["It is a half-metal in HSE06: the minority spin has a gap of 1.63 eV, with the Fermi level about 0.5 eV above the gap's lower edge.", "In r²SCAN it is a half-metal too.", "The remaining notes are on the crystal's structure and ground state.", "A distortion to a lower symmetry strains the crystal by up to 0.7% and shifts atoms by up to 0.03 Å, which is averaged out in the structure that is given."], "on_the_method": {"known_error": "In our tests HSE06 and r²SCAN disagreed on which magnets are half-metals, as on Co₂MnSi and Co₂FeSi, and we have no test of one spin's gap against measurement."}}, "run_times": {"this_property": ["HSE06 single point with band energies, 2 runs (5 atoms, 180 k-points, bands at 5 k-points, spin-polarised): 20 to 30 min each on 16 vCPUs (Intel Xeon).", "PBEsol+U single point, 3 runs (5 atoms, 36 k-points, spin-polarised): 13 to 51 s each on 4 vCPUs (Intel Xeon), summing to 80 s.", "PBEsol+U search for the lowest filling of the orbitals (5 atoms, 36 k-points, spin-polarised, light settings): 2.7 min on 4 vCPUs (Intel Xeon).", "HSE06 single point with band energies, with its SCF unconverged, 4 runs (5 atoms, 180 k-points, bands at 5 k-points, spin-polarised): 25 to 83 s each on 16 vCPUs, summing to 3.6 min.", "Together these used 14 vCPU-hours."]}}